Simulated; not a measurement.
{"formula": "Sr2Bi2O2Te3", "space_group": "C2/m", "property": "phonon spectrum", "method": {"name": "harmonic phonons by finite displacements in r²SCAN+rVV10", "program": "The DFT code for the forces and phonopy 4.13 for the interpolation, with our own scripts for the force constants and sums", "known_error": "In our tests of r²SCAN on insulators without moments, the highest optical frequency at Γ, without any longitudinal shift, was typically 1.3% from the measured one (91 crystals) and the entropy at 298 K 1.2% (62), with nine in ten within about 6 and 4%, but one soft polar mode was 30% too low."}, "notes": ["The force constants are from frozen waves at 14 distinct wavevectors, on a superlattice that is at least 17 Å across.", "The LO–TO splitting is from Born charges and ε∞ found by perturbation theory with r²SCAN.", "The optical frequencies at Γ are without the shift of the longitudinal modes.", "The sums over the modes are given whether or not the crystal survives to each temperature, and leave out anharmonicity and thermal expansion.", "An instability between the calculated wavevectors could be missed, as could a weak one to a uniform strain.", "The Debye temperature is that of a Debye spectrum with the same mean frequency, and can lie far from the usual one, which rests on the sound waves.", "The dispersion's lines are in the reciprocal axes of the conventional cell, and run from Γ up to the wave that doubles the primitive cell. A point with * is interpolated, which is least sure for the lowest branches, and can make a real mode imaginary. At ζ = 0 the longitudinal modes have their shift for that direction.", "Wavevectors q are in the reciprocal axes of the conventional cell.", "The vibrations are calculated without spin–orbit coupling, which can shift them with such heavy atoms.", "The remaining notes are on the crystal's structure and ground state.", "Without spin–orbit coupling, the gap in r²SCAN+rVV10 of a compound of Pb, Bi or Po can be far wider than the real one, as it is in PbTe and Bi₂Te₃.", "With spin–orbit coupling a gap in r²SCAN+rVV10 is usually too narrow, so it needn't be nearer the real one than the gap without."], "values": {"has_imaginary_modes": false, "highest_frequency_cm-1": 532, "optical_frequencies_at_gamma_cm-1": [50, 56, 62, 67, 69, 75, 79, 80, 91, 91, 106, 108, 110, 113, 124, 142, 153, 153, 289, 302, 313, 317, 468, 516], "highest_longitudinal_frequency_at_gamma_cm-1": 532, "frequencies_at_zone_boundary_cm-1": {"q = (1, 0, 1/2)": [21, 33, 45, 55, 55, 55, 63, 65, 71, 74, 77, 88, 93, 108, 109, 109, 119, 129, 147, 150, 164, 290, 306, 313, 324, 492, 523], "q = (1, 0, 0)": [24, 40, 40, 42, 60, 67, 67, 71, 75, 76, 76, 84, 94, 100, 104, 110, 118, 130, 137, 156, 168, 292, 303, 311, 339, 479, 518], "q = (0, 0, 1/2)": [26, 30, 40, 42, 55, 61, 64, 71, 73, 78, 80, 89, 95, 106, 110, 112, 121, 127, 145, 154, 157, 291, 298, 311, 335, 499, 524], "q = (1/2, 1/2, 0)": [37, 51, 52, 58, 61, 69, 69, 74, 74, 85, 98, 100, 102, 104, 110, 113, 118, 132, 133, 161, 162, 288, 289, 336, 342, 478, 480], "q = (1/2, 1/2, 1/2)": [38, 44, 55, 59, 62, 67, 71, 75, 77, 92, 94, 99, 101, 106, 110, 111, 118, 128, 133, 159, 161, 284, 292, 335, 342, 484, 486]}, "dispersion_cm-1": {"(ζ, 0, 0)": {"ζ = 0": [0, 0, 0, 56, 59, 62, 67, 69, 75, 79, 82, 91, 92, 108, 110, 113, 120, 142, 147, 153, 153, 289, 302, 313, 338, 468, 516], "ζ = 1/2": [19, 21, 40, 49, 50, 62, 62, 67, 75, 76, 83, 87, 94, 107, 107, 110, 121, 139, 141, 152, 164, 291, 302, 312, 338, 471, 518], "ζ = 1": [24, 40, 40, 42, 60, 67, 67, 71, 75, 76, 76, 84, 94, 100, 104, 110, 118, 130, 137, 156, 168, 292, 303, 311, 339, 479, 518]}, "(0, ζ, 0)": {"ζ = 0": [0, 0, 0, 50, 56, 62, 69, 74, 79, 81, 91, 91, 106, 108, 109, 113, 124, 132, 142, 153, 153, 302, 310, 313, 317, 468, 516], "ζ = 1/2": [39, 42, 56, 60, 62, 69, 71, 75, 75, 90, 93, 99, 102, 105, 110, 111, 118, 128, 137, 160, 163, 288, 288, 339, 340, 479, 480], "ζ = 1": [24, 40, 40, 42, 60, 67, 67, 71, 75, 76, 76, 84, 94, 100, 104, 110, 118, 130, 137, 156, 168, 292, 303, 311, 339, 479, 518]}, "(0, 0, ζ)": {"ζ = 0": [0, 0, 0, 56, 58, 62, 67, 69, 75, 79, 82, 91, 91, 108, 110, 113, 116, 134, 142, 153, 161, 289, 302, 313, 329, 507, 516], "ζ = 1/4*": [16, 18, 32, 49, 52, 63, 65, 71, 77, 77, 81, 90, 93, 107, 110, 113, 119, 128, 145, 153, 160, 290, 300, 312, 332, 501, 521], "ζ = 1/2": [26, 30, 40, 42, 55, 61, 64, 71, 73, 78, 80, 89, 95, 106, 110, 112, 121, 127, 145, 154, 157, 291, 298, 311, 335, 499, 524]}}, "density_of_states": {"bin_width_cm-1": 40, "percent_of_modes": [5, 31, 26, 14, 2, 0, 0, 9, 5, 0, 0, 3, 4, 0]}, "mean_frequency_cm-1": 153, "mean_frequency_by_element_cm-1": {"Sr": 119, "Bi": 84, "O": 358, "Te": 85}, "debye_temperature_of_the_mean_frequency_K": 294, "widest_gap_cm-1": 117, "branch_groups": [{"branches": 21, "range_cm-1": [0, 168], "kinetic_energy_percent": {"Te": 43, "Bi": 28, "Sr": 28}}, {"branches": 4, "range_cm-1": [284, 351], "kinetic_energy_percent": {"O": 95}}, {"branches": 2, "range_cm-1": [468, 532], "kinetic_energy_percent": {"O": 95}}], "zero_point_energy_meV_per_atom": 28.5, "vibrational_free_energy_meV_per_atom": {"50 K": 27, "100 K": 20, "200 K": -6, "298 K": -43, "600 K": -198, "1000 K": -464}, "vibrational_entropy_J_per_K_mol_atoms": {"50 K": 7.5, "100 K": 17.7, "200 K": 31.5, "298 K": 40.5, "600 K": 57.3, "1000 K": 69.9}, "isochoric_heat_capacity_J_per_K_mol_atoms": {"50 K": 11.5, "100 K": 17.6, "200 K": 21.8, "298 K": 23.3, "600 K": 24.5, "1000 K": 24.8}, "isochoric_specific_heat_at_298_K_J_per_g_K": 0.208, "mean_on_site_force_constant_N_per_m": {"Sr": 85, "Bi": 133, "O": 131, "Te": 62}, "rms_displacement_along_one_axis_at_298_K_Å": {"Sr": 0.108, "Bi": 0.105, "O": 0.106, "Te": 0.118}, "rms_displacement_along_one_axis_at_0_K_Å": {"Sr": 0.044, "Bi": 0.036, "O": 0.06, "Te": 0.043}, "rms_displacement_by_axis_at_298_K_Å": {"Sr": {"a": 0.112, "b": 0.106, "c": 0.109}, "Bi": {"a": 0.113, "b": 0.103, "c": 0.098}, "O": {"a": 0.113, "b": 0.107, "c": 0.1}, "Te": {"a": 0.115, "b": 0.111, "c": 0.133}}}, "structure": {"cell": {"a": 14.221, "b": 4.276, "c": 9.644, "beta": 121.12}, "sites": [["Sr", "4i", 0.1212, 0, 0.4098], ["Bi", "4i", 0.3101, 0, 0.8599], ["O", "4i", 0.3119, 0, 0.6419], ["Te", "2a", 0, 0, 0], ["Te", "4i", 0.3726, 0, 0.2793]], "relaxed_in": "r²SCAN+rVV10", "starting_structure": "a calculated one, made by putting other elements into a structure from the Materials Project or the Crystallography Open Database and relaxing it with the learned potential PET-OMat"}, "ground_state": {"method": "r²SCAN+rVV10", "program": "dft", "energy_above_hull_meV_per_atom": 0, "magnetic_order": "none"}, "notes_on_the_results": {"notes": ["The zone's boundary is listed only where a wave doubles the cell. The softest mode there has 47% of its kinetic energy on Te, 33% on Bi and 17% on Sr, and moves the atoms mostly along b. Te moves furthest."]}, "run_times": {"this_property": ["r²SCAN+rVV10 single point (9 atoms, 128 k-points): 20 s on 4 vCPUs (AMD EPYC).", "r²SCAN+rVV10 single point, 169 runs: from 10 s (9 atoms, 128 k-points) to 3.4 min (36 atoms, 32 k-points) on 16 vCPUs, summing to 2.5 h.", "r²SCAN DFPT permittivity and Born charges with their ground state (9 atoms, 108 k-points, 240-point k-mesh for the density and further k-points of its own for the field's response): 2.6 min on 16 vCPUs (AMD EPYC).", "phonopy, phonon spectrum and thermal properties from given force constants (9 atoms): 3 s on 4 vCPUs (Intel Xeon).", "phonopy, phonon density of states from given force constants (9 atoms): 2 s on 4 vCPUs (Intel Xeon).", "phonopy, phonon dispersion from given force constants (9 atoms): 2 s on 4 vCPUs (Intel Xeon).", "Together these used 41 vCPU-hours."]}}